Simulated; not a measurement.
{"formula": "RbPbCl3", "space_group": "Pm-3m", "property": "surface energy and band edges", "of": {"face": "(1 0 0)", "terminations": ["RbCl, with PbCl2 at 2.81 Å beneath it as cut", "PbCl2, with RbCl at 2.81 Å beneath it as cut"]}, "method": {"name": "r²SCAN+rVV10 on a slab, with HSE06 for the band edges that are marked so", "program": "dft", "known_error": "We haven't tested such a face's values against measurement."}, "notes": ["The cut breaks 12.7 Rb–Cl (3.97 Å) and 3.2 Pb–Cl (2.81 Å) bonds per nm², for the two new faces together.", "The slab's two sides differ, so its energy and stress are their means, and any pair of numbers is in the order of the terminations.", "The slab is bare and stoichiometric. A learned potential (PET-OMat) chose its cut and starting positions, from which r²SCAN+rVV10 relaxed it, with its middle held. A reconstruction may have been missed.", "The remaining notes are on the crystal's structure and ground state.", "Without spin–orbit coupling, the gap in r²SCAN+rVV10 of a halide of Tl or Pb is typically about 10% too narrow.", "With spin–orbit coupling a gap in r²SCAN+rVV10 is usually too narrow, so it needn't be nearer the real one than the gap without."], "caution": "Some of these results are doubtful; see the notes after them.", "values": {"mean_surface_energy_J_per_m2": null, "ionisation_energy_eV": null, "electron_affinity_eV": null, "mean_tensile_surface_stress_averaged_over_directions_N_per_m": 0.1, "outer_atoms_move_out_from_slab_middle_A": [{"Rb": -0.75, "Cl": 0.01}, {"Pb": -0.14, "Cl": -0.51}]}, "structure": {"cell": {"a": 5.612}, "sites": [["Rb", "1a", 0, 0, 0], ["Pb", "1b", 0.5, 0.5, 0.5], ["Cl", "3c", 0, 0.5, 0.5]], "relaxed_in": "r²SCAN+rVV10", "starting_structure": "a calculated one from the Materials Cloud three-dimensional crystals database, as copied in the data set Massive Atomic Diversity", "slab": {"atoms": 20, "thickness_A": 22.4, "surface_cell": {"a": 5.61, "b": 5.61, "gamma": 90.0}}}, "ground_state": {"method": "r²SCAN+rVV10", "program": "dft", "energy_above_hull_meV_per_atom": 91, "magnetic_order": "none"}, "notes_on_the_results": {"notes": ["Relaxed in a learned potential, the crystal would itself distort in this face's cell. That may have lowered the surface energy by up to 0.04 J/m², so it isn't given as a value. The slab's free planes may have distorted too, so its other values are less sure.", "Once relaxed, the slab seems to have an electric field inside, which tilts its levels from one face to the other. So its levels are unreliable, and aren't given as values.", "The final run, on a finer mesh than the relaxation's, leaves forces of up to 0.09 eV/Å, so the moves are rough.", "The values leave out spin–orbit coupling, which takes the crystal's gap from 2.32 to 1.02 eV, and can move both band edges.", "Another cut of this face, which the learned potential puts about as low or lower, wasn't calculated to the end or failed a check.", "The remaining notes are on the crystal's structure and ground state.", "Another structure of this formula, one built by analogy with a form of RbPbI₃, in space group Pnma, lies 72 meV per atom below the crystal."]}, "run_times": {"this_property": ["The learned potential PET-OMat, first guess at the structure, which DFT may not use (5 atoms): 11 s on 4 vCPUs (AMD EPYC).", "The learned potential PET-OMat, screening and relaxations of candidate slabs, 3 runs (at most 128 atoms): from 2.0 min (1 face) to 4.4 min (7 faces) on 16 vCPUs (AMD EPYC), summing to 8.6 min.", "r²SCAN+rVV10 relaxation in a fixed cell, 6 runs (cell with vacuum): from 17 s (20 atoms, 9 k-points, 7 steps) to 1.9 min (60 atoms, 4 k-points, 10 steps) on 16 vCPUs, summing to 4.9 min.", "r²SCAN+rVV10 relaxation in a fixed cell (15 atoms, 9 k-points, cell with vacuum, 7 steps): 40 s on 4 vCPUs (Intel Xeon).", "r²SCAN+rVV10 single point, 10 runs: from 8 s (5 atoms, 80 k-points) to 50 s (20 atoms, 12 k-points, cell with vacuum) on 4 vCPUs (Intel Xeon), summing to 3.8 min.", "r²SCAN+rVV10 single point, 5 runs (cell with vacuum): from 17 s (40 atoms, 8 k-points) to 44 s (60 atoms, 4 k-points) on 16 vCPUs, summing to 2.6 min.", "r²SCAN+rVV10 single point with band energies, 2 runs (cell with vacuum): 21 s (20 atoms, 16 k-points, bands at 17 k-points) and 69 s (40 atoms, 8 k-points, bands at 18 k-points) on 16 vCPUs (Intel Xeon).", "r²SCAN+rVV10 single point with band energies (5 atoms, 54 k-points, bands at 1 k-point): 8 s on 4 vCPUs (Intel Xeon).", "HSE06 single point (5 atoms, 54 k-points): 7 s on 16 vCPUs (AMD EPYC).", "HSE06 single point (15 atoms, 9 k-points, cell with vacuum): 16 s on 16 vCPUs (AMD EPYC).", "Together these used 5.1 vCPU-hours.", "These runs were for 5 cuts of its faces together."]}}